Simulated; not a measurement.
{"formula": "LiZn(SO4)F", "space_group": "Pnma", "property": "electric field gradients and quadrupole couplings", "method": {"name": "r²SCAN", "program": "dft", "known_error": "In our tests on 74 crystals, 83 quadrupole couplings of various elements lay typically 10% from the measured ones, and within 25% four times in five, though small ones can be far off."}, "notes": ["The gradients are for atoms at rest. Vzz is the tensor's principal value of largest size. A coupling is the size of eQVzz/h, for the isotope's tabulated quadrupole moment Q (Stone, IAEA, INDC(NDS)-0833, 2021). A site's number counts its element's sites in the structure's order.", "The remaining notes are on the crystal's structure and ground state.", "The gap in r²SCAN is typically 20 to 30% too narrow, by our tests."], "caution": "Some of these results are doubtful; see the notes after them.", "values": {"sites": {"Li": {"Vzz_1e21_V_per_m2": 0.074, "asymmetry": 0.8, "isotope": "7Li", "quadrupole_coupling_size_MHz": 0.072, "highest_NQR_line_MHz": 0.039}, "Zn": {"Vzz_1e21_V_per_m2": 3.65, "asymmetry": 0.88, "Vzz_axis": "along c", "isotope": "67Zn", "quadrupole_coupling_size_MHz": 10.8, "highest_NQR_line_MHz": 2.9}, "S": {"Vzz_1e21_V_per_m2": -0.63, "asymmetry": 0.63, "isotope": "33S", "quadrupole_coupling_size_MHz": 1.06, "highest_NQR_line_MHz": 0.563}, "O1": {"Vzz_1e21_V_per_m2": 14.7, "asymmetry": 0.07, "isotope": "17O", "quadrupole_coupling_size_MHz": 9.11, "highest_NQR_line_MHz": 2.73}, "O2": {"Vzz_1e21_V_per_m2": 13.8, "asymmetry": 0.04, "isotope": "17O", "quadrupole_coupling_size_MHz": 8.54, "highest_NQR_line_MHz": 2.56}, "O3": {"Vzz_1e21_V_per_m2": 14.5, "asymmetry": 0.28, "isotope": "17O", "quadrupole_coupling_size_MHz": 8.99, "highest_NQR_line_MHz": 2.66}, "F": {"Vzz_1e21_V_per_m2": 6.62, "asymmetry": 0.26}}}, "structure": {"cell": {"a": 7.374, "b": 6.298, "c": 7.459}, "sites": [["Li", "4a", 0, 0, 0], ["Zn", "4c", 0.1378, 0.25, 0.2926], ["S", "4c", 0.3663, 0.25, 0.8556], ["O", "4c", 0.0326, 0.25, 0.5367], ["O", "4c", 0.2029, 0.25, 0.9696], ["O", "8d", 0.1348, 0.5618, 0.2355], ["F", "4c", 0.3984, 0.25, 0.3612]], "relaxed_in": "r²SCAN", "starting_structure": "a calculated one from the Materials Project"}, "ground_state": {"method": "r²SCAN", "program": "dft", "energy_above_hull_meV_per_atom": 0, "magnetic_order": "none"}, "notes_on_the_results": {"notes": ["Where the asymmetry is near 1, Vzz's sign and axis say little."]}, "run_times": {"this_property": ["r²SCAN single point with electric field gradients (32 atoms, 120 k-points): 9 s on 16 vCPUs (AMD EPYC)."]}}